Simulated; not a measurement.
{"formula": "SrPS4", "space_group": "P-1", "property": "spin–orbit splittings at the band edges", "method": {"name": "r²SCAN with spin–orbit coupling", "program": "dft", "known_error": "In our tests on 11 semiconductors with no atom heavier than tellurium, r²SCAN's split-off energies were typically 5% under the measured ones (in Carrier and Wei, arXiv:cond-mat/0403409), while its gaps are usually too narrow, and its spin splittings have had only one test against measurement (Sakano et al., arXiv:1205.3005)."}, "notes": ["The bands, and so the gap, were made self-consistent with spin–orbit coupling, with no atom moved.", "The crystal has an inversion, which with time reversal keeps every level twofold, so no band's spins are split.", "Coordinates of k are in the reciprocal axes of the conventional cell.", "The remaining notes are on the crystal's structure and ground state.", "The gap in r²SCAN+rVV10 is typically 20 to 30% too narrow, by our tests."], "structure": {"cell": {"a": 6.188, "b": 6.975, "c": 7.587, "alpha": 81.8, "beta": 86.6, "gamma": 66.59}, "sites": [["Sr", "2i", 0.1704, 0.236, 0.2793], ["P", "2i", 0.2091, 0.2168, 0.7544], ["S", "2i", 0.0828, 0.6813, 0.0974], ["S", "2i", 0.2561, 0.9545, 0.6453], ["S", "2i", 0.2805, 0.4379, 0.5899], ["S", "2i", 0.4898, 0.8658, 0.078]], "relaxed_in": "r²SCAN+rVV10", "starting_structure": "a calculated one from the Alexandria database"}, "values": {"r²SCAN_gap_without_the_coupling_eV": 2.35, "r²SCAN_gap_with_the_coupling_eV": 2.35, "valence_top_at": "zone-boundary point k = (0, 0.5, 0)", "conduction_bottom_at": "zone-boundary point k = (0.5, 0, 0)", "valence_spin_splitting_meV": 0, "valence_spin_splitting_coefficient_α_eV_Å": 0, "conduction_spin_splitting_meV": 0, "conduction_spin_splitting_coefficient_α_eV_Å": 0}, "ground_state": {"method": "r²SCAN+rVV10", "program": "dft", "energy_above_hull_meV_per_atom": 61, "magnetic_order": "none"}, "notes_on_the_results": {"notes": ["Without the coupling, neither edge is a threefold level that lies clear of the other bands, so no split-off energy is given."]}, "run_times": {"this_property": ["r²SCAN single point (12 atoms, 48 k-points): 13 s on 4 vCPUs (AMD EPYC).", "r²SCAN single point (12 atoms, 140 k-points): 9 s on 16 vCPUs (AMD EPYC).", "r²SCAN single point with band energies (12 atoms, 48 k-points, bands at 102 k-points): 10 s on 16 vCPUs (AMD EPYC).", "r²SCAN single point with band energies (12 atoms, 48 k-points, bands at 14 k-points): 16 s on 4 vCPUs (AMD EPYC).", "r²SCAN+SOC single point with band energies (12 atoms, 48 k-points, with a search for the band edges over many further k-points): 16 s on 16 vCPUs (AMD EPYC).", "Together these used 11 vCPU-minutes."]}}